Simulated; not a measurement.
{"formula": "Cs3LaAc2Te6", "space_group": "C2/m", "property": "orbital make-up of the electronic states", "method": {"name": "r²SCAN+rVV10, with Löwdin's projections of the states", "program": "our DFT code", "known_error": "In our tests on 61 crystals, our DFT code and VASP agreed within 0.05 eV on a centre and 1 point on a share nine times in ten, but another choice of orbitals often changes a share by 10 to 60% of itself, and typically moves a centre by 0.1 eV, or by 0.3 for an early metal's d and 0.7 for a metal's p."}, "notes": ["Our DFT code projects the states on free atoms' orbitals, made orthogonal by Löwdin's method, and our own script averages over energy, so counts and shares are approximate.", "A shell's centre is the mean energy of the middle 80% of its filled states, over all its element's atoms, and its marks are the means around their 10% and 90% points. Its count includes its share of the bonds, so a formally empty shell has one too.", "Energies are from the valence-band top, and states are counted down to −12 eV, or −17 for Cs 5p, La 5d, Ac 6d, Te 5s and Te 5p. A shell may have gaps between its marks, so its centre is a mean and needn't be a level. Weight in a distant band can pull a mark far out, and the centre too.", "The shares of the highest filled and the lowest empty state are means over any states that are degenerate with them. Those within 0.3 eV can differ, since a flatter band nearby can outweigh that state.", "The rest of the states lies in shells that aren't named, such as most elements' outer s, or in no orbital, as between the atoms. Most metals' empty p shells aren't projected on, so their neighbours' counts and shares take in part of that weight.", "The empty d shell of Cs isn't projected on, so the other atoms' shares take in part of that weight.", "The d shells of La and Ac are wide enough to take in part of the neighbours' states, so their weight in the filled states can be too high.", "The f shell of La is empty in the free atom, so its count is mixed in from other states, and its weight in the filled states depends much on the projection.", "The f shell of Ac is empty in the free atom, so its count is mixed in from other states, and its weight in the filled states depends much on the projection.", "These states are calculated without spin–orbit coupling, which would split Cs 5p and Te 5p.", "The remaining notes are on the crystal's structure and ground state.", "The gap in r²SCAN+rVV10 is typically 20 to 30% too narrow, by our tests.", "With spin–orbit coupling a gap in r²SCAN+rVV10 is usually too narrow, so it needn't be nearer the real one than the gap without."], "values": {"filled_shells": {"Cs 5p": {"electrons_per_atom": 6.0, "centre_eV": -8.1, "lower_mark_eV": -8.4, "upper_mark_eV": -7.9}, "La 5d": {"electrons_per_atom": 1.7, "centre_eV": null, "lower_mark_eV": null, "upper_mark_eV": -0.8}, "La 4f": {"electrons_per_atom": 0.2, "centre_eV": -0.56, "lower_mark_eV": -2.4, "upper_mark_eV": -0.2}, "Ac 6d": {"electrons_per_atom": 1.8, "centre_eV": null, "lower_mark_eV": null, "upper_mark_eV": -0.8}, "Ac 5f": {"electrons_per_atom": 0.4, "centre_eV": -1.84, "lower_mark_eV": -9.4, "upper_mark_eV": -0.3}, "Te 5s": {"electrons_per_atom": 1.7, "centre_eV": -9.54, "lower_mark_eV": -9.8, "upper_mark_eV": -8.7}, "Te 5p": {"electrons_per_atom": 4.8, "centre_eV": -1.03, "lower_mark_eV": -1.9, "upper_mark_eV": -0.3}}, "shares_within_0.3_eV_of_the_valence_band_top_percent": {"Te 5p": 88, "Ac 5f": 4, "La 4f": 2, "Ac 6d": 2, "La 5d": 1, "the rest": 3}, "shares_within_0.3_eV_of_the_conduction_band_bottom_percent": {"Ac 6d": 45, "La 5d": 25, "Te 5p": 6, "La 4f": 2, "Ac 5f": 1, "the rest": 21}, "shares_of_the_highest_filled_state_percent": {"Te 5p": 89, "Ac 5f": 7, "La 4f": 3, "the rest": 1}, "shares_of_the_lowest_empty_state_percent": {"Ac 6d": 47, "La 5d": 25, "Te 5p": 5, "the rest": 23}}, "structure": {"cell": {"a": 8.352, "b": 14.466, "c": 9.3, "beta": 107.42}, "sites": [["Cs", "2a", 0, 0, 0], ["Cs", "4g", 0, 0.3314, 0], ["La", "2d", 0, 0.5, 0.5], ["Ac", "4h", 0, 0.1664, 0.5], ["Te", "4i", 0.2418, 0, 0.7034], ["Te", "8j", 0.2305, 0.3369, 0.7025]], "relaxed_in": "r²SCAN+rVV10", "starting_structure": "a calculated one from the Alexandria database"}, "ground_state": {"method": "r²SCAN+rVV10", "program": "our DFT code", "energy_above_hull_meV_per_atom": 1, "magnetic_order": "none"}, "notes_on_the_results": {"notes": ["Part of La 5d lies far down, among the s bands, which pull its lower mark down to −7.9 eV, and can pull its centre too, which comes out at −1.77 eV, so neither is given as a value.", "Part of Ac 6d lies far down, among the s bands, which pull its lower mark down to −9.6 eV, and can pull its centre too, which comes out at −2.24 eV, so neither is given as a value.", "The highest energy at which Cs 5p holds most of the states is −7.75 eV, and the next band begins 5.35 eV above that."]}, "run_times": {"this_property": ["Our DFT code, r²SCAN+rVV10 single point with density of states (12 atoms, 48 k-points, 448-point k-mesh for the density of states): 1.9 min on 16 vCPUs (Intel Xeon)."]}}